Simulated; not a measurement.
{"formula": "LaNiRu2Ga4", "space_group": "R-3m", "property": "relaxed structure and formation energy", "method": {"name": "r²SCAN", "program": "dft", "known_error": "On alloys and other crystals with few anions or none in our tests, it missed measured formation enthalpies by 0.05 eV per atom and volumes by 1.5% on average. Its competing phases and elements may have used any of our builds. Put on one zero, their energies agreed within 0.13 meV per atom in nine of ten, but about one magnetic run in fifty ended in another state."}, "notes": ["A learned potential took the relaxation's first steps, and DFT finished it. No distortion of lower symmetry was looked for, except any that an order of spins or orbitals brings, so the crystal may be unstable against one.", "The hull is built from a list of measured and predicted phases of these elements, in the same method. Most of those were relaxed by a learned potential and then loosely by DFT, which in a few left the potential's cell as it was.", "In our tests the cohesive energies of 22 transition metals missed by 0.4 eV per atom on average, and a compound carries its elements' errors in proportion.", "The states at the Fermi level are averaged over about 0.1 eV.", "A label such as Ga1 counts that element's sites, in the structure's order.", "Our list of phases has no other structure of this formula, so none was compared."], "structure": {"cell": {"a": 4.199, "c": 26.592}, "sites": [["La", "3a", 0, 0, 0], ["Ni", "3b", 0, 0, 0.5], ["Ru", "6c", 0, 0, 0.2277], ["Ga", "6c", 0, 0, 0.1323], ["Ga", "6c", 0, 0, 0.4075]], "relaxed_in": "r²SCAN", "before_relaxation": {"source": "a calculated one from the Alexandria database", "space_group": "R-3m", "cell": {"a": 4.242, "c": 26.636}, "sites": [["La", "3a", 0, 0, 0], ["Ni", "3b", 0, 0, 0.5], ["Ru", "6c", 0, 0, 0.2283], ["Ga", "6c", 0, 0, 0.132], ["Ga", "6c", 0, 0, 0.4058]]}}, "values": {"formation_energy_eV_per_atom": -0.454, "energy_above_hull_meV_per_atom": 79, "cohesive_energy_eV_per_atom": 4.52, "band_gap_eV": 0.0, "states_at_fermi_level_per_eV_per_atom": 0.56, "unenhanced_sommerfeld_coefficient_mJ_per_K2_per_mol_of_atoms": 1.31, "density_g_per_cm3": 8.33, "volume_Å3_per_atom": 16.92, "magnetic_order": "none", "dimensions_of_bonding": 3, "is_polar": false, "nearest_neighbours_Å": {"Ni–Ga": 2.46, "Ru–Ga": 2.53, "La–Ga": 3.12}, "neighbours": {"La": "8 Ga (6 at 3.12 and 2 at 3.52 Å)", "Ni": "8 Ga (2 at 2.46 and 6 at 2.59 Å) and 6 Ru at 2.92 Å", "Ru": "7 Ga (3 at 2.53, 1 at 2.54 and 3 at 2.56 Å) and 3 Ni at 2.92 Å", "Ga1": "4 Ru (3 at 2.53 and 1 at 2.54 Å), 3 Ni at 2.59 Å, 6 Ga (3 at 2.88 and 3 at 3.04 Å) and 1 La at 3.52 Å", "Ga2": "1 Ni at 2.46 Å, 3 Ru at 2.56 Å, 3 Ga at 2.88 Å and 3 La at 3.12 Å"}, "shortest_distances_of_other_pairs_Å": {"La–Ru": 3.71}, "lowest_mixture_of_other_formulas": [{"formula": "NiRu2Ga3", "space_group": "Cmmm", "share_of_atoms": 0.45, "formation_energy_eV_per_atom": -0.408, "structure_is_by_analogy": true}, {"formula": "LaRuGa2", "space_group": "Pnma", "share_of_atoms": 0.4, "formation_energy_eV_per_atom": -0.643, "structure_is_from": "OQMD"}, {"formula": "LaNi2Ga3", "space_group": "Cmcm", "share_of_atoms": 0.15, "formation_energy_eV_per_atom": -0.612, "structure_is_by_analogy": true}], "energy_above_that_mixture_meV_per_atom": 79}, "notes_on_the_results": {"notes": ["The formation energy is relative to double hcp La, ferromagnetic fcc Ni, hcp Ru and α-Ga.", "No lower state came from starting with parallel or opposed spins."]}, "run_times": {"relaxation_and_ground_state": ["The learned potential PET-OMat, first guess at the structure, which DFT may not use (8 atoms): 8 s on 4 vCPUs (AMD EPYC).", "r²SCAN single point, 8 runs (8 atoms): from 5 s (392 k-points, light settings) to 16 s (338 k-points, spin-polarised, light settings) on 4 vCPUs (AMD EPYC), summing to 88 s.", "r²SCAN single point, 4 runs (16 atoms, spin-polarised, light settings): from 8 s (169 k-points) to 25 s (196 k-points) on 16 vCPUs (AMD EPYC), summing to 62 s.", "r²SCAN relaxation (8 atoms, 338 k-points, 5 steps): 6 s on 16 vCPUs (AMD EPYC).", "r²SCAN single point with band energies (8 atoms, 392 k-points, bands at 208 k-points): 10 s on 16 vCPUs (AMD EPYC).", "Together these used 27 vCPU-minutes."]}}